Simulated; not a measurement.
{"property": "capture of carriers at a defect's level", "host": "wurtzite GaN", "formula": "GaN", "space_group": "P6_3mc", "defect": "In on a site of Ga next to an interstitial F", "symbol": "In_Ga–F_i", "level": "(0/-1)", "series": ["Capture at the levels of In_Ga–F_i in wurtzite GaN", "Capture at the (0/-1) level of In_Ga in wurtzite GaN, alone and with a neighbouring defect", "Capture at the (0/-1) level of F_i in wurtzite GaN, alone and with a neighbouring defect"], "method": "Every value is calculated by DFT, and not measured, in our plane-wave PAW DFT code. Each is under its method's name: the screened hybrid HSE06; DD-r²SCAN, which is r²SCAN with a share of 1/ε∞ = 0.184 of unscreened exact exchange; the middle-range hybrid HISS; or plain r²SCAN, whose gap is too narrow. The cell has 156 sites, on r²SCAN's lattice, with one mean-value k-point and smooth cutoffs centred on 510 eV (HSE06 and HISS) and 570 eV (DD-r²SCAN and r²SCAN). Each charge's start came from a search of many sites, shapes and spins in r²SCAN and HSE06, on an earlier build. HSE06 relaxed those starts. To find two states that a downhill path joins, one charge's structure is then given the other charge and relaxed. Each method relaxed both states at those spins, and followed each along the line through the minima, with closed shells kept unpolarised. Lower electronic states were searched for at both minima's structures, and not at the other points. The points take a looser SCF tolerance than the default, which moved a test's energy by under 0.2 meV. Where the carrier leaves its orbital on the defect, the difference of the two curves is extended as a straight line. Levels have Kumagai and Oba's correction (Phys. Rev. B 89, 195205), and count from that method's own band edges. The ions beyond the cell are added, as a second vibration that a point charge displaces, to the relaxation energies, Huang–Rhys factors, light, barriers and cross-sections. Cross-sections follow Alkauskas, Yan and Van de Walle (Phys. Rev. B 90, 075202), on each method's anharmonic curves. All take HSE06's electron–phonon coupling with the bands within 26 meV of the edge, uncorrected for the cell's charge, and a point charge's Sommerfeld factor at HSE06's harmonic mean mass. That analysis is by our own code. There is no spin–orbit coupling, dispersion term, vibrational entropy or narrowing of the gap by vibrations.", "lab_check": {"result": "This kind missed most of the marks that were set before it was compared with measurements. Only its levels passed. The figures are HSE06's, mostly for Si, Ge and GaN, and no gate oxide or silicon nitride was checked.", "levels": "Passed in HSE06 and DD-r²SCAN, and missed in the other two. 55 of 57 were found, and missed by 0.13 eV on average (10% of the gap), and by up to 0.67. DD-r²SCAN's missed by 0.13, HISS's by 0.18 and r²SCAN's by 0.28. Differences within a host missed by 0.14 eV, which is 90% of their mean size, though those over 0.2 eV had the right sign in 93% of pairs. The only three in oxides (Ga₂O₃ and ZnO) were all about 0.4 eV too shallow (34 to 71% of their depth). HSE06's gaps of GaN and AlN are 8% too narrow, and the other hybrids' 5 to 16% too wide. Oxides' gaps may be further off.", "relaxation_energies": "Missed. 20 were too large by 0.17 eV on average (53% of the measured mean), as an offset and not a factor, and the other hybrids' were larger still. In GaN about 0.07 eV of that comes from how the measured ones are defined. Changes within a host were good to 28%, and those over 0.1 eV had the right sign in 96% of pairs. Ten phonon energies were 37% too low, largely as they leave out the ions beyond the cell.", "light": "Missed. All 16 energies were too low, by 0.45 eV on average (17%; DD-r²SCAN's missed by 12% and HISS's by 11%) and by up to 1.3 in ZnO, though changes over 0.2 eV within a host all had the right sign. Ten widths in GaN were within 11% on average, but their order was unreliable.", "cross_sections": "Missed badly. 30 of 44 got a value. The 16 that release under three times their relaxation energy were off by a median factor of 10, and by up to 10⁵. The other 14 were off by a median factor of about 6,000, and by up to 10¹⁰ or more, nearly all too low, as were all 7 at attractive centres.", "barriers": "Missed. The cross-sections' own had a value for only 11, which missed by 0.02 eV on average, or as much as their size. Of the 16 classical barriers on the curves, 8 were under 0.1 eV, and the rest were 0.12 to 2.3 eV. So a high barrier or a small cross-section here doesn't show that the real capture is slow."}, "known_error": "A random sample, of 69 levels of 25 defects, was repeated in HSE06 in a cell about twice as large, at one k-point. In gaps over 2 eV the levels moved by 0.3% of the gap on average, the relaxation energies by 1.5% of their mean and the barriers by 5% of theirs. In narrower gaps those were 1.3%, 7% and 27%, the last mostly in a few cases. Cross-sections typically moved under twofold, but at worst by over 10⁵ (in Ge). By the later, fuller set of those repeats, about one in nine distances between the minima, and one in seven Huang–Rhys factors, moved by 10% or more. Searching 26 crossings in all coordinates changed their barriers by about 20% of their mean, and lowered 5 by over 0.1 eV. In a small cell, VASP's HSE06 repeated 172 sums of the two relaxation energies to 0.3% of their mean in the wider gaps, and to 0.5% in the narrower. In one more it ended in another electronic state, and was 55% higher. A barrier that rests on an extended curve is rough. Searching 61 defects again, with three times the random moves, found a lower state at 7 of their 183 stable charges (4%).", "definitions": "Q is the mass-weighted distance along the straight line from the higher charge's minimum (x = 0) to the lower's (x = 1). A charge's relaxation energy is its energy at the other's structure above its own minimum. Its phonon energy is from the cell's curvature along Q about that minimum, and its Huang–Rhys factor counts the phonons in its relaxation. A barrier on the curves is the least classical energy at which the two states meet, with the carrier at its band's edge. Tunnelling or a crossing off the line can make a real activation energy far lower, and a repulsive centre's field adds to it. Marcus's is (released − λ)²/4λ, for the mean relaxation energy λ, where the two are within twofold. A capture is inverted if it releases more than the final charge's relaxation energy. Light's energies are vertical ones, between the level and that band's edge. They're given where they lie in the gap and both charges keep the carrier on the defect, and don't show that it glows. A width is at half height, for a Gaussian. It takes one vibration along the line for all those in the cell, and so is narrower than they would give wherever soft and stiff ones both take part. A cross-section is for direct capture by many phonons alone, into one final structure, and is the coefficient over √(3kT/m), with the density-of-states mass. It leaves out capture through excited or hydrogen-like states, other vibrations, Auger capture and light, so a real one can be far larger. The carrier is taken to be in its band, though many oxides trap holes by themselves. A host's atom between the sites, with an empty site beside it, has sometimes just swung aside by about 1 Å, with its bonds whole. A small v is a vacancy.", "notes_with_values_in_HSE06_unless_they_name_another_method": ["Some of these results are doubtful; see the notes after them."], "band_gap_eV": {"HSE06": 3.21, "DD-r²SCAN": 3.69, "HISS": 4.06, "r²SCAN": 2.36}, "level_above_valence_band_eV": {"HSE06": 0.56, "DD-r²SCAN": 0.88, "HISS": 1.09, "r²SCAN": 0.06}, "distance_between_the_minima_u½Å": {"HSE06": 6.28, "DD-r²SCAN": 6.2, "HISS": 6.39, "r²SCAN": 6.04}, "longest_move_of_an_atom_Å": {"HSE06": 0.65, "DD-r²SCAN": 0.64, "HISS": 0.67, "r²SCAN": 0.61}, "part_of_each_relaxation_energy_from_ions_beyond_the_cell_eV": 0.14, "states": [{"charge": 0, "net_spin_μB": 1, "structure_in_HSE06": "One F lies between the sites, with 3 Ga at 1.85 to 2.34 Å and 2 N at 2.19 to 2.41 Å. One In lies on a 4-fold site of Ga, with 4 N at 2.12 to 2.14 Å and 1 F at 2.47 Å. Those two atoms are 2.47 Å apart. Of the host's other atoms, these have drawn apart: N–Ga from 1.95 to 3.08 Å.", "relaxation_is_a_rough_one_from_an_extended_curve_in": "HSE06, DD-r²SCAN, HISS and r²SCAN", "relaxation_energy_eV": {"HSE06": 1.16, "DD-r²SCAN": 1.32, "HISS": 1.67, "r²SCAN": 0.91}, "phonon_energy_meV": {"HSE06": 18, "DD-r²SCAN": 19, "HISS": 20, "r²SCAN": 17}, "Huang_Rhys_factor": {"HSE06": 57.0, "DD-r²SCAN": 63.0, "HISS": 78.0, "r²SCAN": 45.0}}, {"charge": -1, "net_spin_μB": 0, "structure_in_HSE06": "One F lies between the sites, with 5 Ga at 2.00 to 2.59 Å, 6 N at 2.32 to 2.45 Å and 1 In at 2.48 Å. One In lies on a 4-fold site of Ga, with 4 N at 2.12 to 2.13 Å and 1 F at 2.48 Å. Those two atoms are 2.48 Å apart. Only an atom's twelve nearest neighbours are counted, and others may be as near as the last.", "relaxation_energy_eV": {"HSE06": 2.12, "DD-r²SCAN": 2.11, "HISS": 2.18, "r²SCAN": 1.99}, "phonon_energy_meV": {"HSE06": 39, "DD-r²SCAN": 39, "HISS": 40, "r²SCAN": 38}, "Huang_Rhys_factor": {"HSE06": 52.0, "DD-r²SCAN": 52.0, "HISS": 53.0, "r²SCAN": 49.0}}], "electron_capture": {"reaction": "In_Ga–F_i(0) + e⁻ → In_Ga–F_i(-1)", "centre": "neutral", "energy_released_eV": {"HSE06": 2.65, "DD-r²SCAN": 2.81, "HISS": 2.97, "r²SCAN": 2.31}, "barrier_on_the_curves_eV": {"r²SCAN": 0.03}, "Marcus's_barrier_eV": {"HSE06": 0.16, "DD-r²SCAN": 0.17, "HISS": 0.14}, "emitted_light_eV": {"HSE06": 0.54, "DD-r²SCAN": 0.7, "HISS": 0.79, "r²SCAN": 0.32}, "its_width_at_0_K_eV": {"HSE06": 0.38, "DD-r²SCAN": 0.39, "HISS": 0.38}, "doubts_on_the_cross_section": "In r²SCAN the curves cross close to the minimum at which the coupling was taken, where a coupling that is linear in the move vanishes, so the cross-section may be off tenfold or more, mostly by being too small.", "direct_multiphonon_cross_section_at_300_K_cm²": {"HSE06": 1.8e-17, "DD-r²SCAN": 2.9e-18, "HISS": 6.5e-19, "r²SCAN": 7.7e-17}, "its_range_among_the_hybrids_in_decades": 1.4, "in_HSE06": {"coupling_eV_per_u½Å": 0.019, "coupling_taken_at": "In_Ga–F_i(0)", "Sommerfeld_factor_at_300_K": 1.0, "coefficient_at_300_K_cm³_per_s": 4.6e-10, "cross_section_cm²": {"150 K": 6.9e-18, "450 K": 3.3e-17}, "its_activation_energy_near_300_K_eV": 0.04}}, "hole_capture": {"reaction": "In_Ga–F_i(-1) + h⁺ → In_Ga–F_i(0)", "centre": "attractive", "energy_released_eV": {"HSE06": 0.56, "DD-r²SCAN": 0.88, "HISS": 1.09, "r²SCAN": 0.06}, "barrier_rests_on_an_extended_curve_in": "HSE06, DD-r²SCAN, HISS and r²SCAN", "barrier_on_the_curves_eV": {"DD-r²SCAN": 0.08}, "Marcus's_barrier_eV": {"HSE06": 0.18, "DD-r²SCAN": 0.1, "HISS": 0.09}, "absorbed_light_that_frees_the_carrier_eV": {"HSE06": 2.68, "DD-r²SCAN": 2.99, "HISS": 3.26, "r²SCAN": 2.04}, "doubts_on_the_cross_section": "An attractive centre often captures much faster through its hydrogen-like states.", "direct_multiphonon_cross_section_at_300_K_cm²": {"HSE06": 9.5e-16, "DD-r²SCAN": 1.9e-14, "HISS": 6.9e-15, "r²SCAN": 1e-18}, "its_range_among_the_hybrids_in_decades": 1.3, "in_HSE06": {"coupling_eV_per_u½Å": 0.014, "coupling_taken_at": "In_Ga–F_i(0)", "Sommerfeld_factor_at_300_K": 12.0, "coefficient_at_300_K_cm³_per_s": 9.5e-09, "cross_section_cm²": {"150 K": 4.8e-17, "450 K": 2.9e-15}, "its_activation_energy_near_300_K_eV": 0.09}}, "agreement_between_methods": {"the_level_lies": {"in the gap's lower half": "HSE06, DD-r²SCAN, HISS and r²SCAN"}, "the_lower_barrier_on_the_curves_is": {"neither, within 0.05 eV or both too high": "HSE06", "the hole's": "DD-r²SCAN and HISS", "the electron's": "r²SCAN"}, "the_electron's_capture_is": {"inverted": "HSE06, DD-r²SCAN, HISS and r²SCAN"}, "the_hole's_capture_is": {"not inverted": "HSE06, DD-r²SCAN, HISS and r²SCAN"}, "range_of_λ_among_the_hybrids_as_percent_of_its_mean": 16}, "atoms_in_HSE06": {"orbital_that_takes_the_carrier": "By Löwdin's projections at x = 0.5 and one k-point, which can make like atoms differ, it has 63% on N5 (mostly p), 6% on N8 (mostly p) and 6% on F1 (mostly p), and 5% on the half of the atoms that is furthest from the defect.", "bonds_and_near_distances_that_change_most_Å_from_0_to_-1": ["N5–Ga1 3.080 → 2.019", "Ga3–F1 2.342 → 2.007", "Ga1–F1 1.853 → 1.995", "Ga1–N4 1.908 → 1.994", "Ga1–N7 1.884 → 1.968", "N6–Ga1 1.911 → 1.984"], "columns": "atom | place at x = 0, in Å from the defect's middle | move to x = 1, in Å | moments at x = 0 and 1, in μB | Bader charges likewise", "nearest_atoms": ["F1 | -0.58 -0.26 -1.06 | -0.34 -0.38 0.41 | 0.07 0.00 | -0.82 -0.86", "In1 | 0.58 0.26 1.06 | 0.04 -0.01 0.04 | 0.00 0.00 | 1.64 1.61", "Ga1 | -1.39 1.39 -1.31 | 0.42 -0.21 -0.17 | 0.01 0.00 | 1.74 1.75", "Ga2 | 0.72 -1.73 -1.49 | -0.09 0.13 0.02 | 0.01 0.00 | 1.77 1.75", "N1 | 2.34 1.25 0.44 | 0.02 0.00 0.00 | 0.00 0.00 | -1.67 -1.67", "N2 | 0.70 -1.77 0.47 | 0.04 -0.02 0.04 | 0.00 0.00 | -1.65 -1.64", "N3 | 0.63 0.27 3.19 | 0.01 0.00 0.03 | 0.00 0.00 | -1.67 -1.68", "N4 | -1.18 1.39 0.59 | 0.09 -0.01 -0.08 | 0.00 0.00 | -1.65 -1.64", "N5 | 1.19 0.02 -2.32 | -0.46 0.28 0.17 | 0.73 0.00 | -1.23 -1.68", "Ga3 | -2.50 -1.54 -1.46 | -0.02 -0.02 0.02 | 0.00 0.00 | 1.73 1.75", "N6 | -2.72 0.30 -2.14 | 0.12 -0.01 -0.03 | 0.00 0.00 | -1.68 -1.69", "N7 | -0.96 3.04 -2.10 | 0.02 0.00 -0.01 | 0.00 0.00 | -1.67 -1.69", "N8 | 3.94 0.25 -2.12 | -0.07 0.01 0.01 | 0.04 0.00 | -1.68 -1.69"]}, "curves_in_HSE06": {"columns": "x | Q in u½Å | the cell's energy in eV above its own minimum, of In_Ga–F_i(0) | of In_Ga–F_i(-1). Brackets mark a point that the curve leaves out, as one charge's electrons are changing their state there or before it, and a dash one that wasn't obtained.", "points": ["-1.06 | -6.65 | 2.592 | 5.625", "-0.80 | -5.02 | 1.411 | 4.350", "-0.55 | -3.48 | 0.629 | 3.406", "-0.32 | -2.00 | 0.188 | 2.710", "0.00 | 0.00 | 0.000 | 1.973", "0.17 | 1.05 | 0.040 | 1.613", "0.33 | 2.09 | 0.147 | 1.241", "0.50 | 3.14 | 0.300 | 0.850", "0.67 | 4.18 | 0.465 | 0.465", "0.83 | 5.23 | (0.495) | 0.145", "1.00 | 6.28 | (0.407) | 0.000", "1.17 | 7.37 | (0.676) | 0.263", "1.25 | 7.86 | (1.049) | 0.638", "1.35 | 8.48 | (1.866) | 1.460", "1.44 | 9.02 | – | 2.676"]}, "host_crystal": {"primitive_cell_Å": ["3.1839 0.0000 0.0000", "-1.5920 2.7574 0.0000", "0.0000 0.0000 5.1846"], "supercell_matrix": [[3, -1, 1], [-2, -3, 2], [1, -2, -2]], "nearest_image_Å": 12.6, "means_over_directions_in_r²SCAN": {"optical_permittivity": 5.43, "static_permittivity": 9.95, "mean_longitudinal_optical_phonon_meV": 91}, "masses_of_one_band_and_valley_in_HSE06": {"electron": {"density_of_states": 0.2, "harmonic_mean": 0.2}, "hole": {"density_of_states": 1.4, "harmonic_mean": 0.51}}}, "notes_on_the_results": {"notes_with_values_in_HSE06_unless_they_name_another_method": ["In_Ga–F_i(0) is never the lowest charge (a negative U), by at least 0.00 eV: +1 and -1 are equal at 0.56 eV from the valence band's edge.", "In HSE06, DD-r²SCAN, HISS and r²SCAN an atom moves by over 0.6 Å, so one straight vibration describes the change only roughly.", "In HISS the carrier changes its orbital on the defect between the minima. The curves keep to one orbital, so barriers beyond that change are less sure."]}, "run_times": ["HSE06 relaxation and search for lower electronic states in our DFT code, 3 runs (157 atoms): 22 to 31 s each on one H100.", "HSE06 in our DFT code: both charges' relaxations, the points of both curves, and the searches for lower electronic states (157 atoms): 217 s on one H100.", "HSE06 relaxation of the perfect supercell, and band edges in the primitive cell, in our DFT code (156 atoms): 16 s on one H200.", "HSE06 electron–phonon couplings with the band edges in our DFT code (157 atoms): 103 s on one H100.", "DD-r²SCAN in our DFT code: both charges' relaxations, the points of both curves, and the searches for lower electronic states (157 atoms): 268 s on one H100.", "DD-r²SCAN relaxation of the perfect supercell, and band edges in the primitive cell, in our DFT code (156 atoms): 23 s on one H200.", "HISS in our DFT code: both charges' relaxations, the points of both curves, and the searches for lower electronic states (157 atoms): 353 s on one H100.", "HISS relaxation of the perfect supercell, and band edges in the primitive cell, in our DFT code (156 atoms): 27 s on one H200.", "r²SCAN in our DFT code: both charges' relaxations, the points of both curves, and the searches for lower electronic states (157 atoms): 1,540 s on 32 vCPUs (AMD EPYC 9755).", "r²SCAN relaxation of the perfect supercell, and band edges in the primitive cell, in our DFT code (156 atoms): 24 s on 32 vCPUs (AMD EPYC)."]}